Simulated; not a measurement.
{"property": "core-level binding energies and their shifts (XPS)", "surface": "TiN(111), with a full layer of NH in the places of the next N", "species": "AlMe2Cl (chlorodimethylaluminium), adsorbed whole. Its Al is bonded to 1 N of the surface. It accepts 2 hydrogen bonds. Within the slab 1 N–H bond opened and 1 N–H bond formed.", "structure_from": "r²SCAN+rVV10 in our DFT code relaxed it, after a search with a learned potential. It's the lowest structure found in which the adsorbate stays whole, and its reactions, which may lead lower, weren't searched for. In that functional it lies at -1.50 eV from the clean slab and the free adsorbate.", "series": ["Core levels after adsorption of the methylaluminium chlorides on TiN(111), with a full layer of NH in the places of the next N, changing the number of Cl", "Core levels after adsorption of compounds of Al on TiN(111), with a full layer of NH in the places of the next N, changing the ligands", "Core levels after adsorption of AlMe2Cl on NHx-ended nitrides, changing the nitride", "Core levels after adsorption of AlMe2Cl on TiN(111), changing how the surface is ended"], "slab": "The slab was cut from the bulk crystal, with 7 atomic layers, of which 4 are Ti. The lowest 3 are held at the bulk's places. A held layer of O covers its back. Here its cell has 48 Ti, 48 N, 18 H, 12 O, Al, 2 C and Cl in all, on 0.93 nm², which makes 1.08 of the added species per nm². The full, ordered layer is an idealised ending.", "definition": "A binding energy is the energy that takes one electron out of that atom's core shell, with the other electrons relaxed and the nuclei held, as in the main line of an X-ray photoelectron spectrum (XPS). It counts from the Fermi level. For a shift from a gas, the clean face's work function is added. A shift is this line less the other, so that a positive one is a higher binding energy. Its initial-state part is the change in the depth of the shell's Kohn–Sham level without a hole, and its final-state part is the rest, which is negative where the hole is better screened. Satellites, multiplets and vibrations are left out.", "method": "Plane-wave PAW DFT in VASP 6.6.1, in r²SCAN, RPBE and PBEsol, all on that one structure, with a cutoff of 450 eV, real-space projectors, Gaussian smearing of 0.15 eV, a shifted 3×3 mesh, and the Coulomb kernel cut off across the vacuum. The PAW files are Ti_sv, N_GW, H, O, Al_GW, C and Cl_GW. Each energy is the difference of two self-consistent total energies, with and without the hole (ΔSCF). The hole is spherical and has no spin, and the rest of the core is frozen. The runs have no spin. The electron goes to the Fermi level. Our own classical correction, for a charge and its mirror image with the calculated dipole, takes out the repulsion of the hole's periodic images. Charges are Bader's, from critic2, and count the hole's own. They're only a rough guide to a shift, since a hole makes its atom's basin swell, and the border between two atoms of one element moves easily. So a species' gain of Bader electrons overstates what the hole draws from the slab, most of all where its atom is bonded to the surface. A bond here is a distance within about 0.4 Å of the sum of two covalent radii.", "scale": "The calculation gives only differences, so each functional is made to match one measured line of each element, which no shift depends on: Al 2p3/2 at 72.7 eV from the Fermi level in aluminium (as given by Preobrajenski et al., 2021); Cl 2p3/2 at 207.39 eV in HCl gas (as given by Beach, 1985); C 1s at 290.84 eV in CH4 gas (as given by Wang and Chong, 2025); N 1s at 405.52 eV in NH3 gas (as given by Jana and Herbert, 2023); Ti 2p3/2 at 453.8 eV from the Fermi level in titanium (as given by the X-Ray Data Booklet).", "known_errors": "Our lab check was on faces of metals, clean and with atoms or small molecules. r²SCAN missed 19 measured shifts of the substrate's own top atoms by 0.07 eV on average, or 20% of their mean size (RPBE by 0.06 eV and PBEsol by 0.06 eV), and by 0.1 at most, and had the right sign in 15 of the 15 of 0.2 eV or more. It missed 34 binding energies by 0.20 eV on average, or 0.05% (RPBE by 0.26 eV and PBEsol by 0.27 eV), and by 0.7 at most. In a change of those from one species or surface to another it missed by 0.29 eV, or 23% of the changes' mean size. That met our own marks. It had no case like this one, with such a species on this sort of substrate, so these values' errors may be larger. The scale of Al and Ti is set in a metallic crystal, and carries over to other materials less well. On such scales r²SCAN's binding energies of gases were off from measurements by -0.1 to +0.1 eV for Sn, -1.2 to -0.3 eV for Ti, -1.1 to -0.3 eV for Cr, +0.3 to +0.4 eV for Fe and +0.2 to +0.9 eV for Co (at most 0.3%), and no other element was tested. A distance between such a line and another element's has that error too, and shifts between like compounds should be surer. On the molecules by which we chose the PAW files, r²SCAN's shifts differed on average from those of all-electron PySCF, whose whole core relaxes, by 0.15 eV for Al (6%; 6 molecules; 0.09 eV in the final-state part alone), 0.09 eV for Cl (3%; 7 molecules; 0.03 eV in the final-state part alone), 0.05 eV for C (1%; 10 molecules; 0.03 eV in the final-state part alone), 0.04 eV for N (1%; 8 molecules; 0.02 eV in the final-state part alone) and 0.09 eV for Ti (3%; 3 molecules; 0.10 eV in the final-state part alone). In tests on Al, Cu or Ru, a line moved by 0.02 eV on average and 0.07 at most with the holes twice as far apart, at the same coverage (6 holes, in PBEsol); by 0.01 eV on average and 0.02 at most with a finer k-mesh (6 holes, in PBEsol); by 0.04 eV on average and 0.14 at most with a cutoff of 600 eV and exact projectors (6 holes, in r²SCAN). At the top of a tall species the holes' distance moved one by 0.11 eV. No thicker slab of a metal was tested. No shift of a surface species from a free molecule was checked against measurements, and such a one also has the error of the face's vacuum level. The lines are for this coverage, and include the field of the species in the other cells. In three PBEsol tests outside metals, a quarter of the coverage moved a line by 0.14 to 0.37 eV, or 14 to 27% of the species' change to the vacuum level. A line also depends on its structure: bonds 0.02 Å shorter moved one molecule's Hf 4f by 0.22 eV.", "substrate": {"about": "Its own lines are of a hole in a supercell of 128 atoms of the bulk crystal, at the slab's calculated lattice. The scales' crystals have lattices of their own, so even a pure metal's line can differ a little from the one that sets its scale.", "binding_energy_eV": {"Ti 2p3/2": {"r²SCAN": 454.73, "RPBE": 454.75, "PBEsol": 454.76}, "N 1s": {"r²SCAN": 397.22, "RPBE": 397.22, "PBEsol": 397.43}}, "clean_face's_work_function_eV": {"r²SCAN": 2.43, "RPBE": 2.39, "PBEsol": 2.54}, "work_function_with_the_species_in_r²SCAN_eV": 4.42}, "lines": [{"line": "Al 2p3/2", "atom": "Al1", "which_is": "Al in AlMe2Cl, bonded to 2 C and Cl, and to N of the surface", "atoms_like_it_with_itself": 1, "bond_lengths_ang": {"C": [1.99, 1.99], "Cl": [2.25], "surface N": [1.93]}, "height_over_the_clean_face's_outermost_heavy_atom_ang": 2.0, "binding_energy_eV": {"r²SCAN": 73.06, "RPBE": 72.99, "PBEsol": 72.9}, "shifts": [{"from": "free AlMe2Cl's Al bonded to 2 C and Cl", "eV": {"r²SCAN": -4.96, "RPBE": -4.96, "PBEsol": -4.93}, "initial-state_part_in_r²SCAN_eV": -2.81, "final-state_part_in_r²SCAN_eV": -2.15}], "in_r²SCAN": {"bader_charge_without_and_with_the_hole_e": [2.33, 2.43], "species'_gain_of_bader_electrons_with_the_hole": 0.41, "correction_for_the_hole's_images_already_included_eV": -0.13}}, {"line": "Cl 2p3/2", "atom": "Cl2", "which_is": "Cl in AlMe2Cl, bonded to Al", "atoms_like_it_with_itself": 1, "bond_lengths_ang": {"Al": [2.25]}, "hydrogen_bonds": ["accepted from N, 2.21 Å from the H", "accepted from N, 2.36 Å from the H"], "height_over_the_clean_face's_outermost_heavy_atom_ang": 2.8, "doubt": "With a hole in every cell the work function is under 2 eV, so the species probably draws too many electrons. In one such test, putting the holes twice as far apart cut those by 30%, and the line by 0.11 eV.", "binding_energy_eV": {"r²SCAN": 198.84, "RPBE": 198.79, "PBEsol": 198.82}, "shifts": [{"from": "free AlMe2Cl's Cl bonded to Al", "eV": {"r²SCAN": -4.08, "RPBE": -4.11, "PBEsol": -4.01}, "initial-state_part_in_r²SCAN_eV": -2.25, "final-state_part_in_r²SCAN_eV": -1.83}], "in_r²SCAN": {"bader_charge_without_and_with_the_hole_e": [-0.82, -0.04], "species'_gain_of_bader_electrons_with_the_hole": 0.23, "correction_for_the_hole's_images_already_included_eV": -0.22}}, {"line": "C 1s", "atom": "C3", "which_is": "C in AlMe2Cl, bonded to 3 H and Al", "atoms_like_it_with_itself": 2, "bond_lengths_ang": {"H": [1.1, 1.1, 1.1], "Al": [1.99]}, "height_over_the_clean_face's_outermost_heavy_atom_ang": 2.8, "doubt": "With a hole in every cell the work function is under 2 eV, so the species probably draws too many electrons. In one such test, putting the holes twice as far apart cut those by 30%, and the line by 0.11 eV.", "binding_energy_eV": {"r²SCAN": 283.58, "RPBE": 283.58, "PBEsol": 283.62}, "shifts": [{"from": "free AlMe2Cl's C bonded to 3 H and Al", "eV": {"r²SCAN": -3.89, "RPBE": -3.91, "PBEsol": -3.84}, "initial-state_part_in_r²SCAN_eV": -2.24, "final-state_part_in_r²SCAN_eV": -1.65}], "in_r²SCAN": {"bader_charge_without_and_with_the_hole_e": [-0.67, -1.33], "species'_gain_of_bader_electrons_with_the_hole": 0.23, "correction_for_the_hole's_images_already_included_eV": -0.24}}, {"line": "N 1s", "atom": "N4", "which_is": "surface N bonded to 3 Ti, and to Al of the species", "atoms_like_it_with_itself": 1, "bond_lengths_ang": {"Ti": [2.01, 2.01, 2.01], "species Al": [1.93]}, "height_over_the_clean_face's_outermost_heavy_atom_ang": 0.0, "binding_energy_eV": {"r²SCAN": 395.89, "RPBE": 395.87, "PBEsol": 396.08}, "shifts": [{"from": "the substrate's own line", "eV": {"r²SCAN": -1.33, "RPBE": -1.35, "PBEsol": -1.35}, "initial-state_part_in_r²SCAN_eV": -1.42, "final-state_part_in_r²SCAN_eV": 0.09}], "in_r²SCAN": {"bader_charge_without_and_with_the_hole_e": [-1.72, -1.46], "correction_for_the_hole's_images_already_included_eV": -0.01}}, {"line": "N 1s", "atom": "N5", "which_is": "surface N bonded to 2 H and 3 Ti", "atoms_like_it_with_itself": 1, "bond_lengths_ang": {"H": [1.02, 1.03], "Ti": [2.12, 2.23, 2.26]}, "hydrogen_bonds": ["donated to Cl, 2.36 Å from the H", "donated to N, 2.27 Å from the H"], "height_over_the_clean_face's_outermost_heavy_atom_ang": 0.2, "binding_energy_eV": {"r²SCAN": 398.04, "RPBE": 397.93, "PBEsol": 398.02}, "shifts": [{"from": "the substrate's own line", "eV": {"r²SCAN": 0.82, "RPBE": 0.71, "PBEsol": 0.58}, "initial-state_part_in_r²SCAN_eV": -0.34, "final-state_part_in_r²SCAN_eV": 1.16}], "in_r²SCAN": {"bader_charge_without_and_with_the_hole_e": [-1.5, -1.39], "correction_for_the_hole's_images_already_included_eV": -0.01}}], "agreement_of_the_functionals": {"shifts_whose_sign_they_agree_on": 5, "shifts_whose_sign_they_disagree_on": 0, "their_mean_span": "0.09 eV, or 3% of the shifts' mean size"}, "clean_face's_top_atoms'_binding_energies_in_r²SCAN_eV": ["N bonded to H and 3 Ti, 0.0 Å deep: 396.56", "N bonded to 6 Ti, 2.3 Å deep: 397.12"], "structure": {"about": "In Å, with z along the outward normal. The atoms with lines are numbered, and the rest of the species and the slab's nearest atoms follow.", "cell_ang": [[10.347, 0.0, 0.0], [-5.174, 8.961, 0.0], [0.0, 0.0, 24.0]], "atoms": ["Al1 0.00 0.00 0.00", "Cl2 -2.03 -0.50 0.85", "C3 1.20 -1.33 0.86", "N4 -0.13 -0.05 -1.92", "N5 -2.81 1.44 -1.78", "C 0.33 1.77 0.85", "H 0.49 1.54 1.91", "H -0.53 2.44 0.84", "H 1.20 2.35 0.53", "H 0.88 -1.37 1.91", "H 2.25 -1.00 0.90", "H 1.20 -2.36 0.50", "H -2.78 2.28 -1.20", "H -2.74 0.71 -1.05", "H -0.12 2.90 -0.99", "H 2.45 -1.55 -0.98", "Ti 0.73 -1.53 -2.99", "Ti 0.73 1.42 -3.00", "Ti -1.79 -0.09 -3.05", "Ti -4.48 1.43 -3.07", "H -0.17 -3.04 -0.96", "H 2.48 1.44 -0.96", "H -2.66 -1.55 -0.99", "Ti -1.81 2.97 -3.11", "H 2.45 4.43 -0.96", "H -2.66 4.52 -0.96", "N -0.13 -3.05 -1.98", "N -0.99 -1.54 -4.27", "N -0.99 1.43 -4.28", "N 2.48 -1.56 -1.99", "N -0.13 2.95 -2.00", "N 1.59 -0.06 -4.27", "N -5.31 -0.07 -1.98", "N -5.31 2.93 -1.98", "N 2.47 1.43 -1.98", "N -2.71 4.41 -1.97"]}, "run_times": ["the ground state of a slab in VASP, in PBEsol and then RPBE and then r²SCAN (130 atoms): 2,779 s on 16 vCPUs (AMD EPYC).", "a core hole of a slab in VASP, in PBEsol and then RPBE and then r²SCAN, 5 runs (130 atoms): 2,010 to 3,854 s each on 16 vCPUs (AMD EPYC, Intel Xeon)."]}